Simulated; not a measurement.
{"what": "The least recoil energy that knocks Zn off a surface, as in sputtering and in the ion step of plasma atomic layer etching", "surface": "a rearranged form of amorphous InGaZnO₄ with OH, then modified (added HF: 1 in the cell, or 0.9 per nm²)", "kick": "It's given to the Zn atom, along the outward normal.", "series": "Other records change the material, its ending, the modifier, its coverage, the kicked atoms or the angle.", "method": "Born–Oppenheimer molecular dynamics in plane-wave PAW DFT, with r²SCAN in VASP, a cutoff of 400 eV and no dipole correction. It has Γ alone, Gaussian smearing of 0.08 eV, whose free energy it follows, and the PAW files F, Ga_d, H, In_d, O and Zn.", "search": "The kicked atoms are given one common velocity, and the rest start still, at 0 K. Velocity Verlet moves them on VASP's forces, with no thermostat and a time step that keeps each move under about 0.1 Å. As bonds stretch, the electrons are solved again from spin-polarised starts, and a lower state is taken. A trial near the threshold then goes back to about where that state became the lower. The energy that it still gains is added to the outward motion of the kicked atoms and their ligands. A trial ends once the leading atom has turned back, or has come clear, with whatever it carries, by 2.5 Å more than the covalent radii's sum and at least 4 Å, or by 0.8 Å less once it's over the whole slab and pulled by under 0.2 eV/Å. One that does neither in 1.6 ps or 700 steps, or that nears the slab's next image, counts as not leaving. One that is clear counts as leaving if it has energy to spare. That is its kinetic energy along the normal, less the binding that remains and the numerical drift of the total energy, of which a hot molecule, or one with atoms that weren't kicked, is charged only its rise's share. The binding comes from the slab and the fragment calculated apart, each neutral and as it stands. Kicks are tried until one that takes it off and one that doesn't lie within 6%. That assumes that a stronger kick never does less, which can fail where the atom runs into others or can take them with it. Where that seemed likely, a weaker kick was tried too.", "limits": "This is one site and one direction, and counts only the first flight. What leaves is taken to be neutral, and the electrons stay in their lowest state that was found. Their total spin is free to change, which a real flight may be too quick for, and would then cost more. There are no vibrations, which would spread the threshold, and no spin–orbit coupling, which would lower it for a heavy open-shell atom. It isn't the ion energy at which sputtering begins, since an ion passes on only part of its energy, and that has to be turned outwards.", "check_against_measurements": "Three thresholds in r²SCAN were checked against electron-beam damage. A threshold's largest part is the energy to free an atom, which was checked by 24 elements' cohesive energies, without zero-point or spin–orbit terms. In r²SCAN those are a mean of 0.36 eV (6%) off, and the differences between elements 0.51 eV (25%), of which 94% have the right sign. The three thresholds meet the marks that were set beforehand, and those differences miss theirs, of 20%. Neither check has a surface of this sort, so it's unchecked.", "slab": "Ga₁₂In₁₂Zn₁₂FH₁₅O₅₅, over 116 Å². The slab was cut from a glass that the learned potential PET-MAD-S 1.6 quenched from the melt, and that r²SCAN+rVV10 relaxed to zero stress. Its lower part is held, and carries three split water molecules. That potential placed the water, and annealed the slab, and r²SCAN+rVV10 then chose among several forms. This is one patch of 1.2 nm² of one glass, whose sites differ from each other and from other patches'. All that, and any count in its name, describes the surface as it was first made. A further search with nothing added, on learned potentials and then in DFT, found a rearranged form, which is the start here. Its energy against the first, in eV a cell, is -0.44 in r²SCAN+rVV10, -0.20 in RPBE and -0.43 in rev-vdW-DF2. Back bonds broken: 3 Ga–O, 2 In–O and 1 Zn–O. New ones: 2 In–O, 1 Ga–O and 1 Zn–O. A real surface needn't have this form. The modified layer is the lowest, in r²SCAN+rVV10 in our DFT code, of those that learned potentials proposed after 4,024 trial structures. A plasma leaves a layer that is less ordered, and often thicker. Its lattice is r²SCAN+rVV10's, from our DFT code. Its free atoms were relaxed in r²SCAN in VASP, to a largest force of 0.03 eV/Å.", "threshold_in_r²SCAN": {"eV": 13.2, "between_eV": [12.96, 13.38], "found": "as the middle of those two kicks, to within 1.6%", "the_Zn_leaves_just_above_it_as": "Zn(OH)"}, "the_kicked_atoms": {"about": "In r²SCAN, before the kick. Bonds are judged by distance, up to 1.25 times the covalent radii's sum, but none is counted between a compound's cations, and only one for an H on a non-metal. Bader's charges scatter by about 0.1 e between like atoms.", "kicked_mass_Da": 65.4, "depth_of_the_Zn_under_the_highest_atom_Å": 1.72, "bonds_to_the_rest_Å": {"Zn–O": [1.88, 1.89, 1.93]}, "in_the_way": "Going straight, a kicked Zn would pass 1.61 Å from O 88. They're 1.93 Å apart at rest, and their covalent radii sum to 1.88. That atom is carried off too.", "Bader_charges_e": {"the_kicked_Zn": 1.28, "mean_of_the_atoms_that_hold_it": {"O": -1.25}}, "the_slab's_gap_on_these_k_points_eV": 2.23}, "frozen_removal_energy": {"about": "The energy to take the kicked atoms far away with every atom frozen, theirs and the slab's, as single points on the r²SCAN structure. The slab and the free atoms are each neutral, and each the lowest that a few starting spins led to. The other methods start from r²SCAN's electronic states, and only rVV10 has long-range dispersion. Nothing relaxes, so it's more than a desorption energy.", "eV": {"r²SCAN": 7.93, "r²SCAN+rVV10": 8.15, "PBEsol": 7.69, "RPBE": 6.15, "HSE06": 7.93}, "the_methods": "agree that it costs energy", "spread_eV": 2.0, "spread_%_of_r²SCAN's": 25.2, "moments_in_r²SCAN_μB": {"free Zn": 0, "the slab that is left": 2.0}}, "trials_in_r²SCAN": [{"kick_eV": 11.41, "outcome": "the Zn turned back", "after_fs": 299, "steps_calculated": 201, "highest_rise_Å": 4.25, "drift_of_the_total_energy_%_of_the_kick": 4.4}, {"kick_eV": 12.55, "outcome": "the Zn turned back", "after_fs": 300, "steps_calculated": 204, "highest_rise_Å": 4.51, "drift_of_the_total_energy_%_of_the_kick": 4.2}, {"kick_eV": 12.96, "outcome": "the Zn turned back", "after_fs": 270, "steps_calculated": 204, "highest_rise_Å": 4.76, "gained_by_changes_of_spin_state_eV": 0.03, "drift_of_the_total_energy_%_of_the_kick": 4.1}, {"kick_eV": 13.38, "outcome": "Zn(OH) leaves", "after_fs": 151, "steps_calculated": 117, "highest_rise_Å": 5.13, "kinetic_energy_along_the_normal_eV": 1.91, "binding_that_remains_eV": 0.13, "spare_eV": 1.68, "gained_by_changes_of_spin_state_eV": 0.02, "drift_of_the_total_energy_%_of_the_kick": 1.6}, {"kick_eV": 14.26, "outcome": "Zn(OH) leaves", "after_fs": 122, "steps_calculated": 98, "highest_rise_Å": 5.05, "kinetic_energy_along_the_normal_eV": 3.27, "binding_that_remains_eV": 0.15, "spare_eV": 3.02, "gained_by_changes_of_spin_state_eV": 0.04, "drift_of_the_total_energy_%_of_the_kick": 1.2}], "the_slowest_flight_that_left": {"about": "In r²SCAN, after the kick of 13.38 eV. The rise, the kinetic energy and the pull are along the normal, for the centre of mass of the kicked atoms with any ligands that hung on them, less any that have broken away. Their moment is that within the PAW spheres, which hold only part of it.", "columns": ["fs", "rise_Å", "kinetic_energy_eV", "the_cell's_potential_energy_eV", "pull_back_eV_per_Å", "moment_μB"], "rows": [[8.55, 0.53, 12.42, 0.89, 2.83, 0.0], [17.54, 1.06, 11.05, 1.61, 2.42, 0.0], [26.54, 1.56, 9.77, 2.56, 2.91, 0.0], [35.54, 2.02, 8.26, 3.78, 3.64, 0.0], [46.04, 2.51, 6.31, 5.41, 4.29, 0.0], [59.54, 3.03, 4.14, 7.03, 3.54, 0.18], [74.54, 3.5, 2.59, 7.58, 2.91, 0.23], [95.54, 4.03, 2.05, 8.53, -0.37, 0.25], [116.54, 4.51, 1.45, 8.99, 1.48, 0.25], [143.54, 5.01, 0.97, 8.96, 0.39, 0.31]], "hardest_pull_eV_per_Å": 4.64, "at_a_rise_of_Å": 2.76, "as_Zn(OH)_comes_clear": {"angle_from_the_normal_deg": 22, "kinetic_energy_of_its_sideways_motion_eV": 0.32, "kinetic_energy_of_its_rotation_and_vibration_eV": 0.63, "kinetic_energy_of_the_slab_eV": 1.54, "largest_move_of_an_atom_of_the_slab_Å": 1.36}}, "least_energy_of_a_particle_that_could_give_the_kick": {"about": "By the kinematics of one elastic head-on collision, from the r²SCAN threshold. They hold only for one direct hit from behind the atom, as by an electron that has crossed a thin foil, and aren't thresholds for a plasma's ions.", "an_ion_eV": {"He": 60.6, "Ne": 18.3, "Ar": 14.0, "Kr": 13.4, "Xe": 14.8}, "an_electron_keV": 303.0}, "tests_of_the_method": {"The frozen removal energy in r²SCAN on a shifted 2×2 mesh": {"eV": 7.94, "difference_eV": 0.01, "difference_%": 0.1}}, "structure": {"about": "In Å, with atoms counted from 0.", "cell": [[10.829, 0.0, 0.0], [0.318, 10.751, 0.0], [0.0, 0.0, 25.9]], "symbols": ["O", "O", "Zn", "Zn", "O", "In", "In", "O", "O", "O", "Zn", "O", "O", "In", "Ga", "Ga", "O", "O", "O", "O", "O", "Zn", "O", "In", "In", "O", "O", "O", "O", "In", "O", "In", "Zn", "O", "Ga", "Zn", "In", "O", "Zn", "O", "O", "H", "H", "O", "H", "H", "O", "H", "H", "In", "O", "O", "O", "O", "Ga", "O", "O", "Zn", "O", "O", "Ga", "O", "O", "O", "Ga", "Ga", "In", "Zn", "Zn", "In", "In", "Ga", "O", "O", "O", "Ga", "O", "O", "Zn", "Zn", "O", "O", "O", "O", "Ga", "Ga", "Ga", "O", "O", "O", "O", "H", "O", "O", "O", "O", "O", "O", "F", "H", "H", "H", "H", "H", "H", "H", "H"], "positions": [[8.868, 9.608, 3.05], [4.489, 2.702, 5.114], [3.717, 7.121, 3.902], [6.086, 3.032, 4.03], [6.423, 4.947, 3.963], [3.377, 4.463, 5.578], [2.622, 1.39, 5.402], [1.716, 3.176, 5.243], [3.888, 10.652, 4.162], [0.259, 7.92, 5.051], [0.766, 6.134, 4.088], [2.601, 5.678, 4.016], [10.501, 5.272, 5.447], [7.698, 0.346, 4.124], [4.83, 9.322, 5.173], [9.493, 8.29, 4.071], [5.386, 7.717, 4.442], [3.435, 8.628, 6.243], [8.09, 4.944, 6.619], [6.345, 10.305, 5.376], [8.415, 7.617, 5.45], [1.709, 9.127, 5.236], [9.246, 10.39, 5.787], [6.727, 6.307, 5.645], [10.23, 7.105, 6.838], [7.258, 2.042, 5.269], [2.184, 5.177, 7.183], [3.678, 0.929, 7.12], [9.913, 2.411, 6.734], [0.573, 3.853, 6.89], [4.987, 5.459, 6.582], [7.68, 9.351, 6.783], [4.381, 7.154, 7.381], [0.994, 0.127, 5.881], [10.218, 0.599, 6.681], [8.079, 2.971, 6.749], [5.629, 1.426, 6.6], [6.286, 7.765, 7.385], [2.419, 8.978, 7.968], [6.467, 2.804, 7.964], [10.09, 6.826, 2.95], [9.985, 6.903, 2.0], [9.552, 5.044, 5.396], [6.706, 1.677, 2.732], [6.159, 1.301, 2.038], [6.772, 5.285, 3.134], [2.513, 8.651, 3.381], [1.832, 8.44, 2.737], [3.297, 10.146, 3.561], [2.39, 5.43, 9.247], [0.569, 8.541, 7.809], [3.28, 7.386, 8.901], [10.407, 5.441, 8.217], [7.126, 5.723, 9.204], [10.279, 9.297, 9.096], [8.806, 8.288, 8.359], [6.581, 0.107, 7.986], [5.766, 4.628, 8.209], [2.838, 10.223, 9.396], [1.414, 2.176, 8.142], [2.857, 1.177, 8.747], [9.82, 0.323, 8.518], [3.505, 1.934, 10.301], [8.73, 3.053, 9.451], [8.73, 4.941, 8.75], [7.173, 7.592, 9.189], [7.25, 1.376, 9.416], [4.105, 8.676, 10.147], [9.416, 0.598, 12.025], [1.922, 2.504, 11.812], [10.638, 2.162, 9.43], [4.673, 3.305, 10.711], [8.206, 7.836, 11.037], [0.305, 1.202, 11.196], [10.244, 6.52, 12.733], [7.991, 3.635, 11.341], [7.899, 0.053, 10.88], [0.998, 3.905, 10.333], [10.327, 8.338, 12.238], [1.845, 10.242, 11.219], [6.407, 2.745, 10.887], [5.994, 8.766, 10.064], [9.176, 5.084, 10.9], [11.044, 9.194, 10.731], [8.403, 6.439, 12.258], [7.163, 9.367, 11.421], [0.175, 5.199, 11.56], [7.18, 4.993, 12.46], [9.586, -0.855, 13.295], [3.69, 3.738, 12.3], [1.764, 6.183, 11.138], [2.034, 7.095, 11.406], [8.898, 2.487, 12.505], [13.787, 8.593, 11.731], [0.533, 3.839, 12.934], [2.377, 0.658, 12.718], [4.321, 4.635, 9.525], [6.269, 9.594, 12.972], [7.726, 7.338, 13.734], [14.288, 8.706, 12.551], [3.454, 4.679, 12.318], [6.737, 4.86, 13.305], [9.723, 2.921, 12.807], [8.889, -0.965, 13.954], [0.666, 4.196, 13.823], [3.32, 0.499, 12.873], [6.536, 8.85, 13.54]], "held_atoms": [0, 1, 2, 3, 4, 5, 6, 7, 8, 9, 10, 11, 12, 13, 14, 15, 16, 17, 18, 19, 20, 21, 22, 23, 24, 25, 26, 27, 28, 29, 30, 31, 32, 33, 34, 35, 36, 37, 38, 39, 40, 41, 42, 43, 44, 45, 46, 47, 48], "kicked_atoms": [78], "direction_of_the_kick": [0, 0, 1], "moves_of_over_0.2_Å_by_the_end_of_the_trial_at_13.38_eV": {"O 50": [-0.05, -0.12, 0.2], "Ga 54": [-0.16, -0.01, 0.13], "O 63": [0.08, 0.27, 0.06], "Ga 64": [-0.1, -0.02, -0.33], "Zn 68": [0.08, -0.31, -0.42], "O 72": [-0.06, 0.06, 0.35], "O 74": [-0.04, -0.19, 1.34], "Ga 75": [0.15, 0.31, 0.24], "Zn 78": [-0.81, -0.75, 5.13], "Zn 79": [-0.13, -0.08, 0.16], "O 80": [0.13, 0.22, -0.02], "O 82": [0.37, 0.14, 0.96], "O 83": [-0.31, 0.17, 0.16], "Ga 84": [0.19, 0.45, 0.6], "Ga 86": [0.31, -0.13, 0.1], "O 87": [0.17, 0.24, 0.24], "O 88": [0.44, -0.81, 3.97], "O 89": [0.2, -0.15, 0.06], "O 92": [-0.02, -0.11, -0.22], "O 94": [0.56, 0.07, 0.13], "O 97": [-0.4, 0.03, -0.08], "F 98": [-0.41, 0.05, 0.24], "H 100": [0.25, -0.18, 0.3], "H 101": [-0.24, 0.34, -0.16], "H 102": [-0.03, -0.26, -0.07], "H 103": [0.71, 0.15, 3.28], "H 104": [0.31, 0.02, 0.15], "H 105": [-0.08, -0.18, 0.11], "H 106": [-0.49, 0.03, -0.04]}}, "run_times": ["r²SCAN relaxation in VASP (107 atoms): 767 s on 32 vCPUs (AMD EPYC).", "single point in VASP (r²SCAN), 6 runs (104 to 107 atoms): 115 to 1,367 s each on 32 vCPUs (AMD EPYC, Intel Xeon).", "single points of a free atom or molecule in VASP, in several spin states (r²SCAN), 3 runs (1 to 3 atoms): 25 to 64 s each on 16 vCPUs (AMD EPYC).", "a leg of a r²SCAN trajectory in VASP, 21 runs (107 atoms): 1,100 to 7,049 s each on 32 vCPUs (AMD EPYC, Intel Xeon).", "single points in VASP (r²SCAN, r²SCAN+rVV10, PBEsol, RPBE), 2 runs (106 to 107 atoms): 218 to 1,210 s each on 32 vCPUs (AMD EPYC).", "single points of a free atom or molecule in VASP, in several spin states (r²SCAN, r²SCAN+rVV10, PBEsol, RPBE) (1 atoms): 69 s on 16 vCPUs (AMD EPYC).", "r²SCAN single point in VASP, with Bader's charges by critic2 (107 atoms): 158 s on 32 vCPUs (AMD EPYC).", "single points in VASP (r²SCAN, HSE06), 2 runs (106 to 107 atoms): 961 to 4,074 s each on 32 vCPUs (AMD EPYC).", "single points of a free atom or molecule in VASP, in several spin states (r²SCAN, HSE06) (1 atoms): 53 s on 16 vCPUs (AMD EPYC)."]}